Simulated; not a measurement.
{"formula": "HfTi2Ni9", "space_group": "P4/mmm", "property": "Bader charges", "method": {"name": "r²SCAN, with Bader's analysis of the density", "program": "our DFT code", "known_error": "In our tests on over 100 crystals, our DFT code's and VASP's mean charges of an element differed by 0.01 e in the median, and by about 0.3 e at most, in perchlorates, where our DFT code's match a calculation with all the electrons."}, "notes": ["Sites are numbered by element in the order of the structure's list, and are given only where an element's atoms differ by 0.05 e or more.", "A Bader charge is not an oxidation state: in a salt it's usually smaller, and in an alloy it also counts how the atoms share the space.", "Our own script averages the atoms' charges, and gives any maximum of the density on a bond between two like atoms of a non-metal or metalloid to those atoms.", "Electrons between the atoms, as in an electride, count as an atom's unless the density has a maximum there.", "The values leave out spin–orbit coupling."], "caution": "The crystal's structure or ground state is in some doubt; see the notes after the results.", "values": {"mean_charges_e": {"Hf": 1.6, "Ti": 1.47, "Ni": -0.5}, "charges_of_unlike_sites_e": {"Ni1": -0.57, "Ni2": -0.5, "Ni3": -0.47, "Ni4": -0.51}, "mean_basin_volumes_Å3": {"Hf": 11.8, "Ti": 8.9, "Ni": 12.5}}, "structure": {"cell": {"a": 3.619, "c": 10.809}, "sites": [["Hf", "1a", 0, 0, 0], ["Ti", "2g", 0, 0, 0.3371], ["Ni", "1c", 0.5, 0.5, 0], ["Ni", "2e", 0, 0.5, 0.5], ["Ni", "2h", 0.5, 0.5, 0.3372], ["Ni", "4i", 0, 0.5, 0.1751]], "relaxed_in": "r²SCAN", "starting_structure": "a calculated one from the Alexandria database"}, "ground_state": {"method": "r²SCAN", "program": "our DFT code", "energy_above_hull_meV_per_atom": 27, "magnetic_order": "none"}, "notes_on_the_results": {"notes": ["The remaining notes are on the crystal's structure and ground state.", "Another structure of this formula, one built by analogy in space group R-3m, lies 9 meV per atom below the crystal."]}, "run_times": {"this_property": ["Our DFT code, r²SCAN single point with Bader charges (12 atoms, 588 k-points): 28 s on 4 vCPUs (AMD EPYC)."]}}